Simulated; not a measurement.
{"formula": "Cu2CdGeSe2S2", "space_group": "C2", "property": "point defect", "of": {"defect": "Co on Cu's site"}, "method": {"name": "r²SCAN supercell at one k-point, searched from several starting structures in PBEsol, corrected for its size, and set against HSE06's band edges", "program": "VASP 6.6.1, with our DFT code for the band edges and the permittivity, and pydefect 0.10.1 for the correction", "known_error": "Twenty-nine levels of Ti to Cu, nearly all in tetrahedral semiconductors, were 0.2 eV from measured ones on average, but both in gaps of over 3.5 eV were 0.8 too high; formation energies were 0.5 eV off for Schottky and Frenkel pairs, nearly all in halides, and a like calculation of neutral oxygen vacancies was 0.8 eV off."}, "notes": ["Charges from +4 to −4 were calculated, in a supercell of 48 atoms whose images lie 10.4 Å apart. There, at one mean-value k-point, away from Γ, VASP relaxed 49 defect structures with PBEsol, and then, with r²SCAN, the best at each charge that the defect held. A relaxation stops, often at its first step in the second functional, once it is predicted to gain under 4 meV more in the first or 8 meV in the second, and that gain is counted. One that runs out of steps may have up to 50 meV left. The size correction (after Kumagai and Oba) uses a static permittivity of 11.2 to 11.5 by axis, from our DFT code's perturbation theory with r²SCAN. That functional gives this crystal a direct gap of only 0.44 eV, so the permittivity is a rough one, from a coarse k-mesh that avoids the points of high symmetry.", "The remaining notes are on the crystal's structure and ground state.", "r²SCAN puts Cu's and Ag's filled d levels too high, so such a compound's gap is typically 0.6 to 1.1 eV too narrow, and can close."], "caution": "Some of these results are doubtful; see the notes after them.", "structure": {"cell": {"a": 12.092, "b": 5.626, "c": 5.64, "beta": 117.02}, "sites": [["Cu", "4c", 0.2505, 0, 0.2798], ["Cd", "2a", 0, 0.4955, 0], ["Ge", "2b", 0, 0.015, 0.5], ["Se", "4c", 0.1381, 0.7775, 0.8663], ["S", "4c", 0.1313, 0.2344, 0.4021]], "relaxed_in": "r²SCAN", "starting_structure": "a calculated one from the Open Quantum Materials Database"}, "values": {"host_band_gap_eV": 1.2, "stable_charges": [1, 0], "further_charges_may_be_stable": true, "transition_levels": [{"charges": "+1/0", "above_valence_band_eV": 0.9, "below_conduction_band_eV": 0.3}], "formation_energy_with_fermi_level_at_valence_band_top_eV": {"+1": -0.06, "0": 0.84, "-1": 2.87}, "formation_energy_with_fermi_level_in_mid_gap_eV": 0.54, "growth_for_these_energies": {"favours_the_defect": "most", "chemical_potentials_from_elements_at_0_K_eV": {"Co": -0.6, "Cu": -0.2}, "in_equilibrium_with": ["the phases into which the crystal would decompose, in its place", "elemental Ge", "solid GeSe₂ from the Materials Project", "solid Cu₅Ge₂S₇ (structure by analogy)", "solid Cu₅Ge₂Se₇ (structure by analogy)", "solid Co₂Ge₃S₃ from the Materials Project"]}, "unpaired_electrons": {"+1": 3, "0": 2}, "capture_of_a_carrier": {"charge_before": 0, "captures": "hole", "zero_phonon_line_eV": 0.9, "relaxation_energy_eV": 0.16, "mean_phonon_energy_meV": 20, "huang_rhys_factor": 8.2, "classical_barrier_to_nonradiative_capture_eV": 0.85, "emission_peak_if_radiative_eV": 0.74, "emission_width_at_300_K_eV": 0.22}}, "ground_state": {"method": "r²SCAN", "program": "our DFT code", "energy_above_hull_meV_per_atom": 12, "magnetic_order": "none"}, "notes_on_the_results": {"notes": ["Aligned by the mean electrostatic potential, HSE06's valence-band top lies 0.59 eV below r²SCAN's, and its conduction-band bottom 0.15 eV above r²SCAN's, whose gap is 0.46 eV with the supercell's settings. Unless it is said below, a deep level stays put while those edges move, so its depth changes by that edge's shift.", "At a charge of +1, with three unpaired electrons and 83% of the atoms' spin on one Co, it has 2 S at 2.29 Å and 2 Se at 2.43 Å, where Cu had 2 S at 2.28 Å and 2 Se at 2.44 Å. At a charge of 0, with two unpaired electrons and 93% of the atoms' spin on one Co, it has 2 S at 2.25 to 2.29 Å and 2 Se at 2.41 Å, where Cu had 2 S at 2.28 Å and 2 Se at 2.44 Å.", "These energies put the crystal 12 meV per atom above its competing phases of other formulas, which is within the functional's error, so it is taken as level with them, which narrows the chemical potentials' range or fixes them.", "At a charge of 0 the defect can capture a hole from the valence-band top, which frees 0.90 eV. The atoms then move, by 2.7 amu^½ Å in mass-weighted distance, and give 0.16 eV to phonons, so the emission peaks at 0.74 eV. Of that relaxation, 0.05 eV is the correction for the cell's size, mostly for the ions' polarisation beyond it. The motion and its forces are only those within the cell. By the forces that set off that motion, the phonons' mean energy is 20 meV, and so the Huang–Rhys factor is 8.2. That makes the band 0.13 eV wide at half its height in the cold, and 0.22 eV at 300 K. The two states' parabolas cross 0.85 eV up, which is the classical barrier to capture without light. Any error in HSE06's gap passes into these energies. Stiff modes rule the phonons' mean energy, so the Huang–Rhys factor is a lower bound. This isn't the light of a transition within Co's own d or f shells, which wasn't calculated. In our tests in GaN, this method's emission peaks were 0.15 to 0.9 eV too low.", "Where Co has a partly filled d or f shell, its levels are less sure, since r²SCAN misplaces such a shell. At a charge of +2 a state with two unpaired electrons lay lowest in PBEsol, but had some of its charge in a band. So the one that was kept, with no unpaired electrons, may be an excited state, and that charge more stable than it seems.", "These numbers aren't settled, and are only for information. With the Fermi level at the valence-band top, the formation energy came out at 3.91 eV at a charge of +4.", "With the Fermi level at the valence-band top, the formation energy is 1.12 eV at a charge of +2, 5.17 eV at −2, 6.99 eV at −3 and 9.28 eV at −4. By these runs those charges are never stable, and in a larger cell the defect may not keep them.", "With the Fermi level less than 0.06 eV above the valence-band top its energy is below zero, so it would form until it had pushed the Fermi level back.", "At a charge of −1, where it isn't stable, the last carriers may be the band's own, which only so small a cell holds near the defect. Only the nearest neighbours are listed, so longer bonds may be left out."]}, "run_times": {"this_property": ["Our DFT code, r²SCAN single point (8 atoms, 60 k-points): 11 s on 4 vCPUs (Intel Xeon 6975P-C).", "Our DFT code, HSE06 single point with band energies (8 atoms, 5×5×5 k-mesh, bands at 2 k-points): 2.0 min on 16 vCPUs (AMD EPYC).", "Our DFT code, r²SCAN single point with band energies (8 atoms, 5×5×5 k-mesh, bands at 4 k-points): 14 s on 4 vCPUs (AMD EPYC).", "Our DFT code, r²SCAN DFPT permittivity and Born charges with their ground state (8 atoms, 48 k-points): 1.8 min on 16 vCPUs (AMD EPYC).", "Our DFT code, r²SCAN DFPT Γ-point phonons with their ground state (8 atoms, 48 k-points): 12 min on 16 vCPUs (AMD EPYC).", "pydefect, finite-size charge corrections, 56 runs: 1 to 3 s each on 4 vCPUs, summing to 2.0 min.", "Its runs, timed or not, include those on the perfect crystal, and any on an element, but not those behind its hull of competing phases."]}}